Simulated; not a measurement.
{"formula": "Co2FeAl", "space_group": "Fm-3m", "property": "magnetic moments under pressure", "method": {"name": "r²SCAN, from cells of slightly less and more volume with the shape and atoms relaxed, at 0 K", "program": "dft", "known_error": "In our tests of r²SCAN on three strongly magnetic metals, the net moment's fall with pressure was within 12% of the measured one in two of them, but three times too small in YFe₂, and in 29 crystals whose d ln m/d ln V was 1 or more, another meta-GGA found no magnetic order in half, and typically differed by a factor of two in the rest."}, "notes": ["The remaining notes are on the crystal's structure and ground state.", "r²SCAN can give a metal moments that are too large, or that the real one lacks, and can choose the wrong order."], "values": {"log_moment_slope_with_log_volume": 0.43, "hydrostatic_bulk_modulus_GPa": 203}, "structure": {"cell": {"a": 5.659}, "sites": [["Co", "8c", 0.25, 0.25, 0.25], ["Fe", "4a", 0, 0, 0], ["Al", "4b", 0.5, 0.5, 0.5]], "relaxed_in": "r²SCAN", "starting_structure": "a calculated one from the Materials Project"}, "ground_state": {"method": "r²SCAN", "program": "dft", "energy_above_hull_meV_per_atom": 0, "magnetic_order": "ferromagnetic"}, "notes_on_the_results": {"notes": ["With 2% less and more volume (steps of 0.02 in ln V), and the shape and atoms relaxed, in the same magnetic order, the pressure changes by +4.25 and −3.85 GPa, which is a bulk modulus of 203 GPa.", "The integral of the spin density's size, which is 1.54 μB per atom, changes by −0.81% when squeezed and by +0.91% when stretched, so d ln m/d ln V is 0.43. The net moment changes by −0.010 and +0.016 μB per formula unit."]}, "run_times": {"this_property": ["r²SCAN relaxation in a fixed cell, 3 runs (4 atoms, 17×17×17 k-mesh, spin-polarised, 1 step): 11 to 15 s each on 16 vCPUs (Intel Xeon), summing to 41 s."]}}